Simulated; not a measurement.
{"reaction": "SiH4 + H2O → SiH3(OH) + H2", "what": "Exchange of H in silane with H2O, in the gas", "ligands": {"OH": "hydroxo"}, "about": "Each species is calculated as one uncharged molecule in vacuum, in its lowest form found, whatever its form in a real solid, liquid or vapour. Molecules are chosen to fill series, and some have never been made.", "series": ["Exchange of H in MH4 with H2O, in the gas", "Exchange of X in SiH3X with H2O, in the gas", "Exchange of X in SiX4 with H2O, in the gas", "Exchange of H in SiH3Z with H2O, in the gas", "Exchange of H in SiHZ3 with H2O, in the gas", "Exchange of H in SiH4 with a co-reactant, in the gas"], "method": {"program": "The DFT code, in Gaussian basis sets, with all electrons and scalar relativity (X2C).", "structures": "Shapes, conformers and spins were searched with the learned potential OrbMol-v2. The lowest few of each spin were then relaxed in PBE0-D3(BJ), which also gave the harmonic vibrations. That used x2c-TZVPPall on C and H, and the energies' basis on other atoms.", "energies": "Single points on those structures, each with a search for lower electronic states, in x2c-TZVPPall (quadruple zeta from K on) with added diffuse functions, and with no counterpoise correction. Open shells are unrestricted, and so is a singlet where that lowers it. Each species has the spin that is lowest in ωB97M-V, which is the main method. ωB97M(2) is a double hybrid.", "CCSD(T)": "On restricted Hartree–Fock orbitals, in x2c-TZVPPall, plus MP2's change on going to x2c-QZVPPall with added diffuse functions. Hf to Hg instead have cc-pwCVTZ-PP and cc-pwCVQZ-PP, with core potentials. The valence is correlated, with any shells just under it, and the rest is frozen. It isn't extrapolated to a complete basis.", "thermal_terms": "An ideal gas at 1 bar, of rigid rotors with PBE0-D3(BJ)'s unscaled harmonic vibrations. The entropy of modes under about 100 cm⁻¹ is damped by Grimme's formula. Only one conformer counts, so entropies and free energies of floppy molecules are rough. All the methods share these terms, and the spin–orbit shift.", "charges_and_bond_orders": "Intrinsic charges and spin populations come from the DFT code's own form of intrinsic atomic orbitals, and bond orders are Wiberg–Mayer indices in similar orbitals.", "spin_orbit_coupling": "Only degenerate radicals' first-order lowering is counted, from their PBE0 orbitals, or for a free atom from the DFT code's built-in PBE atom."}, "check_against_measurements": "On 30 measured exchange enthalpies (nearly all the mean, per ligand, of replacing all of a centre's halides, methyls or hydrides with HF or water), ωB97M-V is off by a mean of 5 kJ/mol (11%), and passes the marks that were set beforehand. Its changes between like molecules are 19% off, and 58 of the 58 clear ones have the right sign. The other methods' mean errors are PBE0-D3(BJ) 15% on 32, r²SCAN-D4 10% on 32, ωB97M(2) 9.7%, CCSD(T) 7.6%. Cases that the two ωB97M functionals were probably fitted to don't count for those.", "check_of_the_search": "Of 139 random reactions that were searched again, with 2.5 times the effort and other random starts, 0 of 263 species and 2 of 32 saddles came out over 4 kJ/mol lower. The largest fall in a barrier was 41 kJ/mol (13%). The reaction enthalpies moved by a mean of 0.1 kJ/mol (0.04%). That leaves out 1 whose repeat hadn't ended.", "products_less_reactants": {"enthalpy_at_298_K_kJ_per_mol": {"ωB97M-V": -68.2, "PBE0-D3(BJ)": -60.8, "r²SCAN-D4": -71.6, "ωB97M(2)": -67.7, "CCSD(T)": -69.5}, "agreement": "The 5 values agree on its sign. They span 11 kJ/mol, or 16% of ωB97M-V's.", "its_parts_kJ_per_mol": {"ωB97M-V electronic energy": -58.2, "spin–orbit shift": 0.0, "PBE0-D3(BJ) zero-point energy": -10.8, "heating to 298 K": 0.8}, "PBE0-D3(BJ)_entropy_at_298_K_J_per_mol_K": -5, "ωB97M-V_Gibbs_energy_at_1_bar_kJ_per_mol": {"298 K": -67, "500 K": -66, "700 K": -67}, "D3(BJ)_dispersion's_part_of_PBE0's_value_kJ_per_mol": -1.3}, "barrier": {"path": "One step, in the reactant's spin, in which one molecule of the co-reactant binds to the centre, and passes a hydrogen to the leaving ligand's donor atom. No other mechanism was searched, and one may be faster. Any complex of the two reactants isn't calculated here. Where a Lewis acid meets a base such as NH3 or H2O, the barrier from their complex can be higher by 100 kJ/mol or more.", "search": "It's the lowest found in 16 tries with the learned potential OrbMol-v2, refined in PBE0-D3(BJ). It was followed downhill to both sides in PBE0-D3(BJ) too.", "check_against_measurements": "This kind of step is unchecked, as the check had no such case. A check on 9 measured activation energies (of β-hydride elimination from alkyls of B, Al and Ga, and of the decay of SiH4, Si2H6 and GeH4) missed its marks, as only 5 gave a saddle in PBE0. With ωB97M-V added for such saddles, 9 of the same cases give one, and ωB97M-V is off by a mean of 10 kJ/mol (6.3%), and most on Si2H6, whose saddle lies under its products. Its changes between like molecules are 83% off, and too few are clear for a verdict.", "from_the_separate_reactants_to_the_saddle_without_tunnelling": {"enthalpy_at_298_K_kJ_per_mol": {"ωB97M-V": 153.6, "PBE0-D3(BJ)": 144.1, "r²SCAN-D4": 138.8, "ωB97M(2)": 161.3, "CCSD(T)": 164.4}, "agreement": "The 5 values agree on its sign. They span 26 kJ/mol, or 17% of ωB97M-V's.", "its_parts_kJ_per_mol": {"ωB97M-V electronic energy": 160.9, "spin–orbit shift": 0.0, "PBE0-D3(BJ) zero-point energy": -0.7, "heating to 298 K": -6.6}, "PBE0-D3(BJ)_entropy_at_298_K_J_per_mol_K": -119, "ωB97M-V_Gibbs_energy_at_1_bar_kJ_per_mol": {"298 K": 189, "500 K": 213, "700 K": 237}, "D3(BJ)_dispersion's_part_of_PBE0's_value_kJ_per_mol": -4.5}, "saddle_in_PBE0-D3(BJ)": {"imaginary_wavenumber_cm⁻¹": 1225, "breaking": [{"bond": "O–H", "length_Å": 1.115, "order": 0.49}, {"bond": "Si–H", "length_Å": 1.748, "order": 0.44}], "forming": [{"bond": "H–H", "length_Å": 1.157, "order": 0.27}, {"bond": "Si–O", "length_Å": 1.874, "order": 0.45}], "moving_hydrogen's_intrinsic_charge_e": 0.33, "centre's_intrinsic_charge_e": 0.7, "atoms_Å": "Si 0.000 0.000 0.000; H -0.354 -1.438 -0.055; H -1.339 0.689 -0.041; H 1.596 -0.407 0.585; H 0.655 0.526 -1.226; O 0.276 0.763 1.689; H 1.263 0.318 1.423; H 0.177 1.717 1.788"}}, "rates": {"method": "Transition-state theory for this one path, with no tunnelling or recrossing, for a free precursor molecule in 100 Pa of the co-reactant. It's capped where the step or its reverse would outrun the collisions of hard spheres 5 Å across. Where the two bind by over about 90 kJ/mol, most of the precursor can be held as their complex, and reacts more slowly than this. It's the forward rate alone, in the high-pressure limit, so a small molecule at a reactor's pressure can be far slower, and a surface far faster. The rates aren't checked against measurements, and an error of 10 kJ/mol changes one 8-fold at 300 °C. The methods share their entropies, whose error can be tenfold too, and isn't in the spread.", "200 °C": {"log10_of_the_rate_per_s": {"ωB97M-V": -13.2, "PBE0-D3(BJ)": -12.1, "r²SCAN-D4": -11.6, "ωB97M(2)": -14.0, "CCSD(T)": -14.4}, "spread_across_methods_in_powers_of_ten": 2.8, "in_ωB97M-V": {"set_by": "the saddle", "ΔH_kJ_per_mol": 153, "log10_of_the_prefactor_of_exp(−ΔH/RT)_per_s": 3.7}}, "300 °C": {"log10_of_the_rate_per_s": {"ωB97M-V": -10.2, "PBE0-D3(BJ)": -9.3, "r²SCAN-D4": -8.8, "ωB97M(2)": -10.9, "CCSD(T)": -11.2}, "spread_across_methods_in_powers_of_ten": 2.3, "in_ωB97M-V": {"set_by": "the saddle", "ΔH_kJ_per_mol": 153, "log10_of_the_prefactor_of_exp(−ΔH/RT)_per_s": 3.8}}, "400 °C": {"log10_of_the_rate_per_s": {"ωB97M-V": -8.0, "PBE0-D3(BJ)": -7.3, "r²SCAN-D4": -6.9, "ωB97M(2)": -8.6, "CCSD(T)": -8.9}, "spread_across_methods_in_powers_of_ten": 2.0, "in_ωB97M-V": {"set_by": "the saddle", "ΔH_kJ_per_mol": 154, "log10_of_the_prefactor_of_exp(−ΔH/RT)_per_s": 3.9}}}, "species": [{"species": "SiH4", "name": "silane", "formula": "H4Si", "spin": "singlet", "starts_relaxed": {"by the learned potential": 16, "by DFT, until clearly higher": 3}, "in_PBE0-D3(BJ)": {"bonds_to_the_centre": [{"ligand": "H", "count": 4, "distances_Å": {"Si–H": 1.484}, "bond_order": 0.98, "relaxed_force_constant_N_per_m": 286, "ligand's_intrinsic_charge_e": -0.11}], "angles_degrees": {"H–Si–H": [109]}, "centre's_charge_e": {"intrinsic": 0.46, "Bader": 2.68}, "dipole_moment_D": 0.0, "highest_filled_level_eV": -9.85, "orbital_gap_eV": 9.75, "zero_point_energy_kJ_per_mol": 81.3, "entropy_at_298_K_J_per_mol_K": 205, "strongest_harmonic_infrared_bands_[cm⁻¹,km/mol]": [[904, 364], [2238, 315]], "atoms_Å": "Si 0.000 0.000 0.000; H -0.189 -1.051 -1.030; H -1.316 0.583 0.359; H 0.622 -0.597 1.207; H 0.883 1.065 -0.537"}}, {"species": "H2O", "name": "water", "formula": "H2O", "smiles": "O", "spin": "singlet"}, {"species": "SiH3(OH)", "name": "hydroxysilane", "formula": "H4OSi", "spin": "singlet", "starts_relaxed": {"by the learned potential": 24, "by DFT, until clearly higher": 3}, "in_PBE0-D3(BJ)": {"bonds_to_the_centre": [{"ligand": "H", "count": 3, "distances_Å": {"Si–H": 1.479}, "bond_order": 0.94, "relaxed_force_constant_N_per_m": 291, "ligand's_intrinsic_charge_e": -0.13}, {"ligand": "OH", "count": 1, "distances_Å": {"Si–O": 1.649}, "bond_order": 0.8, "relaxed_force_constant_N_per_m": 463, "ligand's_intrinsic_charge_e": -0.46}], "angles_degrees": {"H–Si–H": [108, 110], "H–Si–O": [106, 112]}, "centre's_charge_e": {"intrinsic": 0.92, "Bader": 2.87}, "dipole_moment_D": 1.28, "highest_filled_level_eV": -8.76, "orbital_gap_eV": 8.26, "zero_point_energy_kJ_per_mol": 100.8, "entropy_at_298_K_J_per_mol_K": 258, "strongest_harmonic_infrared_bands_[cm⁻¹,km/mol]": [[196, 96], [846, 185], [986, 173], [2205, 253], [2254, 96]], "atoms_Å": "Si 0.000 0.000 0.000; H -0.034 -1.278 -0.745; H -1.348 0.300 0.552; H 0.952 -0.102 1.139; O 0.478 1.142 -1.089; H 0.560 2.045 -0.787"}}, {"species": "H2", "name": "hydrogen", "formula": "H2", "smiles": "[H][H]", "spin": "singlet"}], "run_times": ["search over shapes, conformers and spins, with the learned potential OrbMol-v2, 4 runs (2 to 6 atoms): 9 to 13 s each on 4 vCPUs (AMD EPYC).", "PBE0-D3(BJ) relaxations and vibrations, in the DFT code, 4 runs (2 to 6 atoms): 3 to 18 s each on 4 vCPUs (AMD EPYC).", "single points in four functionals, with PBE0's charges and bond orders, in the DFT code, 5 runs (2 to 8 atoms): 10 to 20 s each on 4 vCPUs (AMD EPYC).", "CCSD(T) in a triple-zeta basis, and MP2 in a quadruple-zeta one, in the DFT code, 4 runs (2 to 6 atoms): 3 to 5 s each on 4 vCPUs (AMD EPYC).", "search for the saddle point, with the learned potential OrbMol-v2 (8 atoms): 61 s on 4 vCPUs (AMD EPYC).", "PBE0-D3(BJ) saddle search and vibrations, in the DFT code (8 atoms): 37 s on 4 vCPUs (AMD EPYC).", "CCSD(T) in a triple-zeta basis, and MP2 in a quadruple-zeta one, in the DFT code (8 atoms): 6 s on 8 vCPUs (AMD EPYC)."]}